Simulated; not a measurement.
{"formula": "FeAlF5", "space_group": "Immm", "property": "magnetic ground state among collinear orders", "method": {"name": "r²SCAN+U (U = 2.5 eV on Fe)", "program": "dft", "known_error": "On oxides and halides with a U in our tests, it told rightly whether a magnet has a net moment or is an antiferromagnet in 158 of 184, missed measured ordered moments by 0.3 μB on average, and gave an order to 10 of 11 that really have none."}, "notes": ["The moments are spins alone, and a site's is that within a sphere whose radius is about 0.4 of its atom's shortest bond.", "A label such as F3 counts that element's sites, in the structure's order.", "In our tests on five chlorides and bromides, the gap in r²SCAN with a U was up to 1.5 eV too narrow. We have tested no fluoride, whose gap may be several eV too narrow."], "caution": "Some of these results are doubtful; see the notes after them.", "values": {"magnetic_order": "antiferromagnetic", "kind_of_order_is_decided_in_this_method": true, "net_moment_μB_per_formula_unit": 0.0, "site_moments_μB": {"Fe": [3.42, -3.42], "F3": [0.04, -0.04]}, "list_of_orders": [{"order": "the ground state's order (spins opposed in all of the Fe–Fe pairs at 3.56 Å, half at 5.17 Å and none at 6.21 Å)", "energy_meV_per_magnetic_atom": -0.9}, {"order": "spins opposed in all of the Fe–Fe pairs at 3.56 Å, half at 5.17 Å and all at 6.21 Å", "energy_meV_per_magnetic_atom": -0.8}, {"order": "spins opposed in half of the Fe–Fe pairs at 3.56 Å, 3/4 at 5.17 Å and half at 6.21 Å", "energy_meV_per_magnetic_atom": -0.6}, {"order": "spins opposed in none of the Fe–Fe pairs at 3.56 Å, all at 5.17 Å and none at 6.21 Å", "energy_meV_per_magnetic_atom": -0.5}, {"order": "parallel spins", "energy_meV_per_magnetic_atom": 0}]}, "structure": {"cell": {"a": 3.563, "b": 6.206, "c": 7.476}, "sites": [["Fe", "2a", 0, 0, 0], ["Al", "2c", 0.5, 0.5, 0], ["F", "2d", 0.5, 0, 0.5], ["F", "4h", 0, 0.2926, 0.5], ["F", "4i", 0, 0, 0.2605]], "relaxed_in": "r²SCAN+U (U = 2.5 eV on Fe)", "starting_structure": "a measured one from the Crystallography Open Database"}, "ground_state": {"method": "r²SCAN+U", "program": "dft", "energy_above_hull_meV_per_atom": 15}, "notes_on_the_results": {"notes": ["By their coarse meshes of k-points, the list's energies can be several meV off.", "The lowest orders that were compared lie within 1 meV per magnetic atom of each other, so in this method the crystal would order only below about 10 K, if at all, unless other pairs of spins couple more strongly.", "Spins are opposed in all of the Fe–Fe pairs at 3.56 Å. The spins form alternating (101) layers, 3.2 Å apart.", "This is the lowest state found from eight collinear starts. The list's distances and energies, per Fe, are from rougher runs with fewer k-points, on the structure relaxed from parallel spins. With the full k-points, and relaxed only where that promised a gain, this state lies 0.8 meV per Fe below parallel spins. The list leaves out further states, from −0.4 up.", "The electrons with a U may settle in several states, and this is the lowest that a search found in this cell."]}}